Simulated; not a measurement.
{"formula": "Ca3Co2Cu2As4", "space_group": "P-3m1", "property": "magnetic ground state among collinear orders", "method": {"name": "r²SCAN", "program": "dft", "known_error": "On metals of V to Ni other than oxides and halides in our tests, it told rightly whether a magnet has a net moment or is an antiferromagnet in 82 of 96, made strong magnets' net moments 14% too large on average, and gave moments to 13 of 22 that have no magnetic order. Its competing phases and elements may have used any of our builds. Put on one zero, their energies agreed within 0.13 meV per atom in nine of ten, but about one magnetic run in fifty ended in another state."}, "notes": ["The moments are spins alone, and a site's is that within a sphere whose radius is about 0.4 of its atom's shortest bond.", "r²SCAN puts the magnetic metals Cr, Fe and Co too low in energy beside many of their compounds, so one that has been made can seem unstable, most of all where that element is among its competing phases.", "Plain r²SCAN's moments in the antiferromagnetic metals that we tested were about right where the measured ones are large, but 1 to 2 μB too high where those are about 2 μB or less. Plain r²SCAN also gives moments, small or large, to many metals that have no magnetic order."], "caution": "Some of these results are doubtful; see the notes after them.", "values": {"magnetic_order": "antiferromagnetic", "kind_of_order_is_decided_in_this_method": true, "net_moment_μB_per_formula_unit": 0.0, "site_moments_μB": {"Co": [1.74, -1.74]}, "list_of_orders": [{"order": "the ground state's order (spins opposed in 2/3 of the Co–Co pairs at 2.93 Å and 1/3 at 13.27 Å)", "energy_meV_per_magnetic_atom": -113}, {"order": "spins opposed in 2/3 of the Co–Co pairs at 2.93 Å and 2/3 at 13.27 Å", "energy_meV_per_magnetic_atom": -112}, {"order": "spins opposed in all of the Co–Co pairs at 2.93 Å and none at 13.27 Å", "energy_meV_per_magnetic_atom": -103}, {"order": "spins opposed in all of the Co–Co pairs at 2.93 Å and all at 13.27 Å", "energy_meV_per_magnetic_atom": -101}, {"order": "parallel spins", "energy_meV_per_magnetic_atom": 0}]}, "structure": {"cell": {"a": 4.076, "c": 14.796}, "sites": [["Ca", "1a", 0, 0, 0], ["Ca", "2c", 0, 0, 0.2778], ["Co", "2d", "1/3", "2/3", 0.4415], ["Cu", "2d", "1/3", "2/3", 0.8595], ["As", "2d", "1/3", "2/3", 0.1362], ["As", "2d", "1/3", "2/3", 0.601]], "relaxed_in": "r²SCAN", "starting_structure": "a calculated one from the Alexandria database"}, "ground_state": {"method": "r²SCAN", "program": "dft", "energy_above_hull_meV_per_atom": 39}, "notes_on_the_results": {"notes": ["By their coarse meshes of k-points, the list's energies can be several meV off.", "Spins are opposed in 2/3 of the Co–Co pairs at 2.92 Å and in 2/3 at 4.08 Å. The spins form (101) layers 1.6 to 1.9 Å apart, two up and two down.", "This is the lowest state found from ten collinear starts. The list's distances and energies, per Co, are from rougher runs with fewer k-points, on the structure relaxed from parallel spins. With the two compared states relaxed and with the full k-points, this state lies 114 meV per Co below parallel spins. The list leaves out further states, from −98 up."]}}